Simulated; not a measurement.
{"what": "The passage of one Ta atom through monolayer 1T-SnS₂ with one S vacancy in the upper face.", "series": ["Metals through monolayer 1T-SnS₂ with one S vacancy in the upper face (the metal changes)", "Ta through openings in monolayer 1T-SnS₂ (the opening changes)", "Ta through sheets with one chalcogen vacancy in the upper face (the sheet changes)"], "method": "Plane-wave PAW DFT in our DFT code, with a smooth cutoff about 330 eV, Gaussian smearing of 0.01 eV, a dipole correction and a search for lower electronic states at each minimum and top. Structures, and every value that names no other method, are from r²SCAN+rVV10 on Γ alone, at its own lattice constant. The values of HSE06+rVV10, rev-vdW-DF2, RPBE are single points at those structures, and not their own minima or saddles. HSE06's rVV10 has our DFT code's own fitted damping. RPBE has no dispersion. Each value under energies includes the change that r²SCAN+rVV10 gave on a Γ-centred 3×3 k-mesh. The periodic cell is neutral, with one guest, and the sheet free-standing, with no substrate, metal film or field. Energies are static, with no zero-point or thermal terms, and with collinear spin and no spin–orbit coupling.", "search": "The learned potential PET-MAD-S 1.6 proposed the structures: it dropped the atom on up to ten spots of each face (or of one, where they're alike) and put it at 16 random places in the sheet, all within 2.7 Å of the defect's middle, and relaxed 14 ways through, of which 3 had their minima relaxed in DFT. The minima and tops given here were then relaxed in r²SCAN+rVV10, with every atom free and the cell fixed, the tops by a climbing elastic band. The atom was also dropped into the widest channel in r²SCAN+rVV10 itself. The path is the lowest over all those hops, which may be joined through copies by symmetry. Hops that looked far lower than the highest weren't climbed. No search was made for a path on which one of the sheet's atoms goes on in the guest's place, so a lower route may exist. The landings and the path were chosen on the coarser k-mesh. In choosing the deepest minimum, one more within 0.15 eV of the lowest was also compared on the finer one.", "lab_check": "The barriers are unchecked, as we found no measured one for a metal's passage through a known opening. Against related measurements, mostly on supported sheets or bulk crystals, r²SCAN+rVV10 missed two of our marks. Taking a top under the free atom's energy plus 0.3 eV as passable, it gave 4 of 5 reported outcomes (3 of them inferred with DFT's help), but not the only one that was blocked, Au at bilayer silica. For K on graphene it gave a binding 46% (0.46 eV) stronger, and a height just over 7% lower, than those on graphite, against marks of 25% and 7%. It met our marks on 6 bond lengths in graphene's holes (1.2% off on average; 4 are EXAFS fits of N-doped carbon powders) and on adatoms' sites and magnetism (5 of 6 right, but not Co's site).", "known_errors": "The search can miss a lower path or minimum. A second one, with other random starts and twice the effort, moved 5 of 58 random cases' barriers by over 0.1 eV: one down by 0.4 eV (53%), and four up by 8 to 14%. Another learned potential led DFT to a barrier over 0.1 eV lower in 2 of 27 (by 4 to 5%), and to such a deeper minimum in 1 of 28 (by 7% of its binding). Cells about twice as large moved 10 barriers by 0.05 eV on average (1.5% of their mean, but 45% of the smallest), and their binding energies by up to 7%, though the cases that depend most on the k-mesh weren't among them. In 4 cases VASP, on the same structures, differed by up to 0.02 eV in the barrier (at most 8%) and up to 0.13 eV in the binding energy (29% of that one).", "definitions": "A minimum counts if the guest has pulled none of the sheet's atoms from its place and lies within 3.5 Å of the defect's axis, or else only where no other was found. A landing is the lowest such one that an atom dropped from that side relaxed into, which can lie within the sheet, or at which the proposed paths stopped at over 2.0 Å from the middle on that side, if the way from there has the same top. A barrier is the path's top over that landing, so it leaves out the energy to get away again afterwards. The binding energy is the free atom's and the empty sheet's, less that of the deepest minimum that counts, which needn't lie on the path. A height is over the sheet's middle plane, as that lies about the atom. The solid metal is bcc Ta. An atom is out of its place if it has lost over half of its bonds or, except at a landing, if the guest has taken its site. Such exchanges weren't searched for, and can lie much deeper.", "doubts": ["Some of these results are doubtful; see the notes after them."], "empty_sheet": {"cell": "Sn16S31", "unstrained_lattice_constant_A": 3.655, "faces_are_alike": false, "widest_straight_channel_radius_to_the_nuclei_A": 1.97, "cell_moment_muB": {"r²SCAN+rVV10": 0.0, "HSE06+rVV10": 0.0, "rev-vdW-DF2": 0.0, "RPBE": 0.0}, "highest_filled_and_lowest_empty_level_from_the_upper_vacuum_eV": {"r²SCAN+rVV10": [-6.21, -5.1], "HSE06+rVV10": [-6.47, -4.92]}, "about": "This is the lowest form that was found from starts near the plain cut. One whose atoms have hopped to other sites could be lower.", "largest_move_as_the_opening_relaxed_A": 0.54}, "free_atom_moment_muB": {"r²SCAN+rVV10": 3.0, "HSE06+rVV10": 3.0, "rev-vdW-DF2": 3.0, "RPBE": 3.0}, "outcome": "A trap lies on the path, out of which the atom has to climb about 1.4 eV in r²SCAN+rVV10, more than the barrier from above. In its deepest minimum the guest has taken the site of one Sn, which it has pushed 1.9 Å away. That minimum still counts, as that atom keeps at least half of its bonds and this is a landing.", "energies": {"barrier_from_above_eV": {"r²SCAN+rVV10": 0.33, "HSE06+rVV10": 0.4, "rev-vdW-DF2": 0.15, "RPBE": 0.09}, "barrier_from_below_eV": {"r²SCAN+rVV10": 2.82, "HSE06+rVV10": 2.81, "rev-vdW-DF2": 2.91, "RPBE": 2.7}, "binding_energy_eV": {"r²SCAN+rVV10": 9.02, "HSE06+rVV10": 8.79, "rev-vdW-DF2": 9.49, "RPBE": 8.51}, "top_over_the_free_atom_eV": {"r²SCAN+rVV10": -6.19, "HSE06+rVV10": -5.98, "rev-vdW-DF2": -6.58, "RPBE": -5.82}, "deepest_minimum_over_the_solid_metal_eV": {"r²SCAN+rVV10": -0.71}, "top_over_the_solid_metal_eV": {"r²SCAN+rVV10": 2.11}}, "landing_from_below": {"nearest_neighbours_A": {"S": [2.32, 2.32, 2.33, 2.53, 2.53]}, "guest_hirshfeld_moment_muB": 0.25, "guest_bader_charge_e": 2.0, "sheet_bonds_opened": ["S–Sn from 2.64 to 5.30 Å"], "largest_move_of_a_sheet_atom_A": 1.93, "cell_moment_muB": {"r²SCAN+rVV10": 1.0, "HSE06+rVV10": 1.0, "rev-vdW-DF2": 1.0, "RPBE": 1.0}, "highest_filled_and_lowest_empty_level_from_the_upper_vacuum_eV": {"r²SCAN+rVV10": [-5.33, -5.09], "HSE06+rVV10": [-5.45, -4.91]}}, "top_of_the_path": {"nearest_neighbours_A": {"S": [2.2, 2.32], "Sn": [2.71, 2.99]}, "guest_hirshfeld_moment_muB": 0.25, "guest_bader_charge_e": 1.4, "sheet_bonds_opened": ["S–Sn from 2.54 to 3.45 Å", "S–Sn from 2.57 to 3.30 Å", "S–Sn from 2.64 to 4.06 Å"], "largest_move_of_a_sheet_atom_A": 1.16, "cell_moment_muB": {"r²SCAN+rVV10": 1.0, "HSE06+rVV10": 1.0, "rev-vdW-DF2": 1.0, "RPBE": 1.0}, "highest_filled_and_lowest_empty_level_from_the_upper_vacuum_eV": {"r²SCAN+rVV10": [-5.37, -5.07], "HSE06+rVV10": [-5.47, -4.89]}, "energy_of_bending_the_sheet_alone_eV": 4.52}, "structures": {"about": "Cartesian positions in Å, from r²SCAN+rVV10, of the guest and of 24 of the sheet's atoms about its way.", "cell": [[14.62, 0.0, 0.0], [-7.31, 12.662, 0.0], [0.0, 0.0, 17.0]], "empty": ["Sn -1.66 0.96 0.51", "S -1.89 -1.12 -1.50", "Sn -3.61 4.19 0.14", "S -1.78 3.39 1.67", "S -3.45 1.99 -1.14", "Sn -0.08 -2.30 -0.35", "S 1.70 -3.05 1.30", "S 0.00 -4.39 -1.63", "Sn 1.95 1.22 -0.35", "S 3.49 0.05 1.30", "S 1.73 -1.00 -1.58", "Sn -0.02 4.22 0.03", "S 1.86 3.09 1.40", "S 0.03 2.20 -1.50", "S -1.86 5.27 -1.41", "Sn 3.62 -2.09 -0.10", "Sn 5.52 1.06 -0.05", "S 5.47 -1.04 -1.51", "Sn 3.67 4.26 -0.01", "S 3.81 2.20 -1.63", "S 1.82 5.29 -1.45", "S -3.83 -0.15 1.67", "Sn -3.67 -2.10 0.03", "S -1.75 -3.16 1.40"], "landing_from_below": ["Ta -2.00 1.16 -0.84", "Sn -0.76 0.44 2.13", "S -1.91 -0.99 -1.72", "Sn -3.78 4.35 -0.25", "S -1.73 2.75 1.10", "S -3.83 2.21 -1.81", "Sn 0.01 -2.01 0.08", "S 1.86 -3.19 1.57", "S -0.03 -4.12 -1.39", "Sn 1.75 1.00 0.08", "S 3.69 -0.02 1.57", "S 1.92 -1.11 -1.46", "Sn 0.05 4.22 -0.07", "S 1.80 3.31 1.54", "S -0.10 2.15 -1.72", "S -1.85 5.30 -1.52", "Sn 3.64 -2.10 0.07", "Sn 5.40 1.06 0.04", "S 5.46 -1.04 -1.42", "Sn 3.61 4.23 0.01", "S 3.55 2.09 -1.39", "S 1.83 5.32 -1.51", "S -3.24 0.12 1.10", "Sn -3.63 -2.15 -0.06", "S -1.97 -3.22 1.54"], "top_of_the_path": ["Ta 0.85 0.99 1.50", "Sn -1.74 0.92 0.00", "S -1.91 -1.15 -1.49", "Sn -3.60 4.21 0.07", "S -1.68 3.28 1.51", "S -3.56 2.08 -1.36", "Sn 0.04 -1.96 0.15", "S 1.86 -3.32 1.64", "S 0.02 -4.14 -1.30", "Sn 1.73 0.99 -1.06", "S 2.65 -0.11 2.08", "S 1.91 -1.27 -1.84", "Sn -0.05 4.25 -0.16", "S 1.75 3.13 1.44", "S -0.09 2.36 -1.94", "S -1.88 5.35 -1.48", "Sn 3.56 -2.14 0.14", "Sn 5.71 1.14 -0.28", "S 5.47 -1.03 -1.40", "Sn 3.72 4.27 -0.12", "S 3.79 2.18 -1.70", "S 1.85 5.31 -1.49", "S -3.65 -0.03 1.56", "Sn -3.63 -2.13 0.08", "S -1.86 -3.18 1.59"]}, "notes_on_the_results": {"doubts": ["The finer k-mesh moved r²SCAN+rVV10's binding energy from 9.35 to 9.02 eV, so it probably depends on the cell's size too.", "The finer k-mesh moved r²SCAN+rVV10's barrier from 0.22 to 0.33 eV, so it probably depends on the cell's size too."]}, "run_times": ["relaxation with r²SCAN+rVV10 in our DFT code (3 atoms): 7 s on 8 vCPUs (AMD EPYC).", "starting structures, relaxed by the learned potential PET-MAD-S 1.6 (47 atoms): 28 s on 4 vCPUs (AMD EPYC).", "r²SCAN+rVV10 relaxations in our DFT code, with searches for lower electronic states, 35 runs (47 to 48 atoms): 24 to 667 s each on 16 vCPUs (AMD EPYC, AMD EPYC 9755, Intel Xeon).", "a search for resting places and paths, by the learned potential PET-MAD-S 1.6 (48 atoms): 1,314 s on 8 vCPUs (Intel Xeon).", "r²SCAN+rVV10 climbing elastic band in our DFT code, with a search for lower electronic states at its top, 10 runs (48 atoms): 512 to 1,427 s each on 16 vCPUs (AMD EPYC, Intel Xeon).", "single points in our DFT code, with searches for lower electronic states, by r²SCAN+rVV10, rev-vdW-DF2, RPBE, 6 runs (1 to 48 atoms): 50 to 308 s each on 16 vCPUs (AMD EPYC, AMD EPYC 9755, Intel Xeon).", "HSE06+rVV10 single point in our DFT code, started from r²SCAN+rVV10's, with searches for lower electronic states, 3 runs (48 atoms): 18 to 27 s each on one H100.", "single points in our DFT code, with searches for lower electronic states, by r²SCAN+rVV10 (47 atoms): 127 s on 16 vCPUs (Intel Xeon).", "HSE06+rVV10 single point in our DFT code, started from r²SCAN+rVV10's, with searches for lower electronic states, 2 runs (1 to 47 atoms): 14 to 17 s each on one H200.", "r²SCAN+rVV10 relaxation of the solid metal in our DFT code (1 atoms): 18 s on 8 vCPUs (AMD EPYC)."]}